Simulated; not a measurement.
{"formula": "CoCr4Te8", "space_group": "P-3m1", "property": "band gap", "method": {"name": "HSE06, without phonons or spin–orbit coupling", "program": "dft", "known_error": "In our tests HSE06 left no gap in two magnets that are measured to have one of about 1 eV or more."}, "notes": ["The calculation keeps the crystal's symmetry, so it could miss a gap that needs orbitals or charges to order, or atoms to pair.", "The remaining notes are on the crystal's structure and ground state.", "r²SCAN can give a metal moments that are too large, or that the real one lacks, and can choose the wrong order."], "values": {"band_gap_eV": 0.0}, "structure": {"cell": {"a": 7.936, "c": 5.998}, "sites": [["Co", "1a", 0, 0, 0], ["Cr", "1b", 0, 0, 0.5], ["Cr", "3e", 0.5, 0, 0], ["Te", "2d", "1/3", "2/3", 0.2487], ["Te", "6i", 0.162, 0.838, 0.7643]], "relaxed_in": "r²SCAN", "starting_structure": "a calculated one, made by putting other elements into a structure from the Materials Project or the Crystallography Open Database and relaxing it with the learned potential PET-OMat"}, "ground_state": {"method": "r²SCAN", "program": "dft", "energy_above_hull_meV_per_atom": 38, "band_gap_eV": 0.0, "band_gap_with_spin_orbit_eV": 0.0, "magnetic_order": "ferromagnetic"}, "notes_on_the_results": {"notes": ["Neither spin has a gap at the Fermi level in HSE06."]}, "run_times": {"this_property": ["HSE06 single point with band energies (13 atoms, 60 k-points, bands at 8 k-points, spin-polarised): 2.6 min on 16 vCPUs (AMD EPYC).", "HSE06 single point with band energies (13 atoms, 60 k-points, bands at 8 k-points, spin-polarised): 1.9 min on 32 vCPUs (AMD EPYC).", "PBEsol+U single point, 6 runs (13 atoms, 9 k-points, spin-polarised): 9 to 12 s each on 4 vCPUs (AMD EPYC), summing to 64 s.", "PBEsol+U search for the lowest filling of the orbitals (13 atoms, 9 k-points, spin-polarised, light settings): 3.1 min on 4 vCPUs (AMD EPYC).", "Together these used 2.0 vCPU-hours."]}}